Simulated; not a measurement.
{"formula": "CsAgRhF6", "space_group": "P312", "property": "orbital make-up of the electronic states", "method": {"name": "r²SCAN, with Löwdin's projections of the states", "program": "our DFT code", "known_error": "In our tests on 61 crystals, our DFT code and VASP agreed within 0.05 eV on a centre and 1 point on a share nine times in ten, but another choice of orbitals often changes a share by 10 to 60% of itself, and typically moves a centre by 0.1 eV, or by 0.3 for an early metal's d and 0.7 for a metal's p."}, "notes": ["Our DFT code projects the states on free atoms' orbitals, made orthogonal by Löwdin's method, and our own script averages over energy, so counts and shares are approximate.", "A shell's centre is the mean energy of the middle 80% of its filled states, over all its element's atoms, and its marks are the means around their 10% and 90% points. Its count includes its share of the bonds, so a formally empty shell has one too.", "What a shell has below the lowest energy that is counted, as in the 2s bands of N, O and F, is left out, so its count can be short.", "Energies are from the valence-band top, and states are counted down to −12 eV, or −17 for Cs 5p. A shell may have gaps between its marks, so its centre is a mean and needn't be a level. Weight in a distant band can pull a mark far out, and the centre too.", "The shares of the highest filled and the lowest empty state are means over any states that are degenerate with them. Those within 0.3 eV can differ, since a flatter band nearby can outweigh that state.", "The rest of the states lies in shells that aren't named, such as most elements' outer s, or in no orbital, as between the atoms. Most metals' empty p shells aren't projected on, so their neighbours' counts and shares take in part of that weight.", "The empty d shell of Cs isn't projected on, so the other atoms' shares take in part of that weight.", "These states are calculated without spin–orbit coupling, which would split Cs 5p.", "The remaining notes are on the crystal's structure and ground state.", "r²SCAN can choose the wrong magnetic order, or give one to a crystal that really has none."], "caution": "The crystal's structure or ground state is in some doubt; see the notes after the results.", "values": {"filled_shells": {"Cs 5p": {"electrons_per_atom": 6.0, "centre_eV": -6.26, "lower_mark_eV": -6.7, "upper_mark_eV": -4.8}, "Ag 4d": {"electrons_per_atom": 9.9, "centre_eV": -0.98, "lower_mark_eV": -2.7, "upper_mark_eV": -0.3}, "Rh 4d": {"electrons_per_atom": 6.7, "centre_eV": -3.2, "lower_mark_eV": -6.4, "upper_mark_eV": -0.2}, "F 2p": {"electrons_per_atom": 5.6, "centre_eV": -3.96, "lower_mark_eV": -5.9, "upper_mark_eV": -2.0}}, "shares_within_0.3_eV_of_the_valence_band_top_percent": {"Ag 4d": 37, "Rh 4d": 32, "F 2p": 29, "the rest": 2}, "shares_within_0.3_eV_of_the_conduction_band_bottom_percent": {"Rh 4d": 59, "F 2p": 30, "Ag 4d": 9, "the rest": 2}, "shares_of_the_highest_filled_state_percent": {"Rh 4d": 39, "F 2p": 32, "Ag 4d": 28, "the rest": 2}, "shares_of_the_lowest_empty_state_percent": {"Rh 4d": 60, "F 2p": 29, "Ag 4d": 9, "the rest": 3}}, "structure": {"cell": {"a": 5.955, "c": 6.086}, "sites": [["Cs", "1a", 0, 0, 0], ["Ag", "1d", "1/3", "2/3", 0.5], ["Rh", "1f", "2/3", "1/3", 0.5], ["F", "6l", 0.4044, 0.0599, 0.6773]], "relaxed_in": "r²SCAN", "starting_structure": "a calculated one from the Alexandria database"}, "ground_state": {"method": "r²SCAN", "program": "our DFT code", "energy_above_hull_meV_per_atom": 33, "magnetic_order": "antiferromagnetic", "kind_of_order_is_decided_in_this_method": false}, "notes_on_the_results": {"notes": ["The highest energy at which Cs 5p holds most of the states is −6.35 eV, with no empty range between that and the next filled states.", "The remaining notes are on the crystal's structure and ground state.", "Another structure of this formula, one built by analogy with a form of CsAgGaF₆, in space group Pnma, lies 29 meV per atom below the crystal.", "The magnetic order is undecided, since the states that were compared may fill their orbitals differently.", "In its magnetic order, a distortion strains the crystal by up to 0.6% and shifts atoms by up to 0.02 Å, which is averaged out in the structure that is given.", "Without a U, the gap in r²SCAN of a compound with moments on an open d shell can be several times too narrow.", "The ground state leaves out spin–orbit coupling, which is strong on Rh, and can change or remove the moments, and with them the order and any gap."]}, "run_times": {"this_property": ["Our DFT code, r²SCAN single point with density of states, 2 runs (18 atoms, 539-point k-mesh for the density of states, spin-polarised): 5.1 min (96 k-points) and 8.4 min (288 k-points) on 16 vCPUs (Intel Xeon)."]}}